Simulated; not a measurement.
{"material": "Ru₂P on 6H-SiC(0001)", "family": "contacts to silicon carbide", "design": {"semiconductor": "6H-SiC", "face": "(0001)", "contact": "Ru2P"}, "name": "Ru₂P on 6H-SiC(0001)", "semiconductor": "6H-SiC", "semiconductor_face": "(0001)", "contact": "Ru2P", "contact_structure": "relaxed from COD 9009203", "contact_space_group": "Pnma", "spin": "none, so any magnetic order is left out", "terminating_element": null, "segregated_element": null, "method": "Periodic cells of alternating semiconductor and contact, each with two interfaces and its own orientation of the contact, which takes the strain. The learned potential PET-MAD chose each cell's endings and arrangement. Our DFT code then relaxed all but the semiconductor's middle in r²SCAN (PAW, 480 eV). A barrier joins r²SCAN's Fermi level to the bulk's HSE06 band edges through the electrostatic potential in that middle, with spin–orbit coupling in the valence edge. It is the named face's, and the interface energy is the mean of that face's and the opposite one's. The interface energy is against the bulk semiconductor and the strained contact, whose strain energy is the learned potential's, at the chemical potentials given, which are in the middle of any range that is left free, and against the pure element for any added atoms. That with no reservoir has each cell at the potentials that favour it least, of those that the two crystals allow. A relaxation has settled once its forces are under 0.12 eV/Å and the next step promises under 0.03 eV, or once they are under 0.35 eV/Å and two steps have gained under 0.03 eV.", "check_against_measurements": {"summary": "This method failed its comparison with measurements on such contacts. Against 8 published barriers of cleanly laid or reacted contacts on bare 6H-SiC, it was 0.39 eV off (root mean square), and 0.18 eV too high on average. Seven more, on oxygen-covered 3C-SiC, were 0.71 eV too low. Over all 15, the difference between two contacts was 0.51 eV off, which is worse than the 0.41 eV of predicting none, and had the right sign in only 12 of 23 pairs that differ by 0.2 eV or more. Most compounds, and interface energies, are unchecked. The calculated gaps are 0.11 to 0.14 eV under the measured ones in Hara's thesis (Kyoto University). So these values are this method's, and aren't known to be a real contact's.", "properties": {}}, "notes": ["with one cell, the barrier is that of the arrangement found, and another search could give a different one", "on this polar face the barrier is rough, as the potential's slope in the semiconductor's middle is followed in a straight line to the face", "every interface is clean and at 0 K; the search lets the outer 3 to 4 Å of each crystal mix, which for a reactive metal can take up most or all of the contact, as that may be only 11 Å thick", "the search is short and can miss the lowest arrangement, and the barriers have no image lowering or band bending", "the k-mesh is shifted to leave out the zone's centre, so states at a band's very edge aren't sampled; a negative barrier means that the Fermi level lies in the band, and its size is rough", "VASP supplied the band edges' small steps from the k-mesh to the true extrema, and the spin–orbit shift", "the search could add or remove outer atoms, so the element that meets the contact needn't be the one that usually ends this face"], "electron_barrier_eV": 1.24, "hole_barrier_eV": 1.66, "hse06_band_gap_eV": 2.91, "interface_energy_J_per_m2": 1.16, "interface_energy_with_no_reservoir_J_per_m2": 1.6, "values_are": "means over the cells", "cells_without_a_result": 0, "barrier_standard_error_eV": 0.27, "barrier_standard_error_is": "from the 0.27 eV by which such a contact's cells usually scatter", "chemical_potentials_against_the_elements_eV": {"Si": -0.36, "C": -0.36, "Ru": -0.33, "P": -0.66}, "cells": [{"contact_face": "(100)", "contact_strains_percent": [5.4, 0.9], "area_angstrom2": 57.4, "formula": "C63P20Ru38Si70", "electron_barrier_eV": 1.24, "hole_barrier_eV": 1.66, "interface_energy_J_per_m2": 1.16, "rough_electron_barrier_at_the_opposite_face_eV": 0.93, "k_mesh": [4, 4, 1], "largest_force_eV_per_angstrom": 0.099, "relaxation_settled": true, "thickest_mixed_layer_angstrom": 0.0, "contact_atoms": 58, "contact_atoms_over_3.6_angstrom_from_the_semiconductors": 39, "structure_from_the_learned_potential": {"lattice_angstrom": [[-1.538, 7.993, 0.0], [-6.153, -5.329, 0.0], [-1.143, -1.484, 38.471]], "species": ["Ru", "Ru", "Ru", "Ru", "Ru", "Ru", "P", "P", "P", "P", "Ru", "Ru", "Ru", "Ru", "Ru", "Ru", "Si", "Si", "Si", "Si", "Si", "Si", "Si", "C", "C", "C", "C", "C", "C", "C", "Si", "Si", "Si", "Si", "Si", "Si", "Si", "C", "C", "C", "C", "C", "C", "C", "Si", "Si", "Si", "Si", "Si", "Si", "Si", "C", "C", "C", "C", "C", "C", "C", "Si", "Si", "Si", "Si", "Si", "Si", "Si", "C", "C", "C", "C", "C", "C", "C", "Si", "Si", "Si", "Si", "Si", "Si", "Si", "C", "C", "C", "C", "C", "C", "C", "Si", "Si", "Si", "Si", "Si", "Si", "Si", "C", "C", "C", "C", "C", "C", "C", "Si", "Si", "Si", "Si", "Si", "Si", "Si", "C", "C", "C", "C", "C", "C", "C", "Si", "Si", "Si", "Si", "Si", "Si", "Si", "C", "C", "C", "C", "C", "C", "C", "Si", "Si", "Si", "Si", "Si", "Si", "Si", "C", "C", "C", "C", "C", "C", "C", "Si", "Si", "Si", "Si", "Si", "Si", "Si", "P", "P", "P", "P", "Ru", "Ru", "Ru", "Ru", "Ru", "Ru", "Ru", "Ru", "P", "P", "P", "P", "Ru", "Ru", "Ru", "Ru", "Ru", "Ru", "Ru", "Ru", "P", "P", "P", "P", "Ru", "Ru", "Ru", "Ru", "Ru", "Ru", "Ru", "Ru", "P", "P", "P", "P", "Ru", "Ru"], "cartesian_positions_angstrom": [[-7.391, 2.039, -16.354], [-6.587, -1.918, -16.052], [-4.96, 0.47, -16.382], [-5.733, 4.441, -16.322], [-1.94, 0.881, -15.949], [-2.774, 4.978, -16.07], [-3.042, -1.684, -15.135], [-3.7, 2.331, -15.036], [-6.911, 0.145, -15.103], [-6.043, -4.093, -14.944], [-5.883, 1.915, -13.905], [-4.969, -2.377, -13.768], [-1.675, 2.514, -13.716], [-2.634, 6.834, -13.828], [-3.496, 0.214, -13.827], [-4.134, 4.267, -13.806], [-5.978, 3.72, -12.394], [-1.642, 0.674, -12.368], [-3.059, -1.732, -12.369], [-6.411, -1.535, -12.164], [-4.984, 0.636, -12.189], [-1.272, 6.029, -12.18], [-2.794, 3.68, -12.122], [-6.144, 3.575, -10.466], [-1.549, 0.849, -10.456], [-3.076, -1.772, -10.455], [-4.643, 0.881, -10.368], [-6.188, -1.785, -10.32], [-3.055, 3.564, -10.31], [-1.517, 6.232, -10.327], [-6.166, -3.571, -9.807], [-3.073, 1.751, -9.787], [-4.621, 4.457, -9.778], [-1.541, -0.898, -9.774], [-4.622, -0.908, -9.751], [-6.151, 1.809, -9.745], [-1.525, 4.46, -9.663], [-6.159, -3.569, -7.903], [-3.074, 1.767, -7.893], [-4.621, 4.448, -7.889], [-1.545, -0.892, -7.884], [-4.612, -0.895, -7.871], [-6.148, 1.792, -7.866], [-1.538, 4.447, -7.814], [-4.625, -2.673, -7.243], [-3.077, -0.005, -7.237], [-4.608, 2.67, -7.242], [-0.005, -0.002, -7.238], [-1.537, 2.654, -7.235], [-3.087, 5.334, -7.223], [-6.144, 0.009, -7.221], [-4.621, -2.668, -5.351], [-6.15, 0.004, -5.338], [-3.078, -0.0, -5.347], [-4.611, 2.667, -5.35], [-0.003, -0.002, -5.347], [-1.538, 2.659, -5.346], [-3.083, 5.331, -5.339], [-6.156, -3.556, -4.716], [-1.539, 4.44, -4.719], [-4.615, -0.89, -4.717], [-6.152, 1.779, -4.717], [-1.54, -0.888, -4.715], [-3.076, 1.775, -4.717], [-4.618, 4.441, -4.716], [-6.153, -3.553, -2.831], [-1.538, 4.441, -2.831], [-4.615, -0.888, -2.831], [-6.153, 1.776, -2.831], [-1.538, -0.888, -2.831], [-3.077, 1.776, -2.831], [-4.615, 4.441, -2.831], [-1.538, 0.888, -2.204], [-3.077, 3.553, -2.204], [-6.153, -1.776, -2.204], [-1.538, 6.217, -2.204], [-3.077, -1.776, -2.204], [-4.615, 0.888, -2.204], [-6.153, 3.553, -2.204], [-1.538, 0.888, -0.317], [-3.077, 3.553, -0.317], [-6.153, -1.776, -0.317], [-1.538, 6.217, -0.317], [-3.077, -1.776, -0.317], [-4.615, 0.888, -0.317], [-6.153, 3.553, -0.317], [-4.615, -2.664, 0.314], [-6.153, 0.0, 0.314], [-3.077, 0.0, 0.314], [-4.615, 2.664, 0.314], [0.0, 0.0, 0.314], [-1.538, 2.664, 0.314], [-3.077, 5.329, 0.314], [-4.615, -2.664, 2.206], [-6.153, 0.0, 2.206], [-3.077, 0.0, 2.206], [-4.615, 2.664, 2.206], [0.0, 0.0, 2.206], [-1.538, 2.664, 2.206], [-3.077, 5.329, 2.206], [-1.538, 0.888, 2.831], [-3.077, 3.553, 2.831], [-6.153, -1.776, 2.831], [-1.538, 6.217, 2.831], [-3.077, -1.776, 2.831], [-4.615, 0.888, 2.831], [-6.153, 3.553, 2.831], [-1.54, 0.884, 4.72], [-3.077, 3.552, 4.721], [-6.155, -1.776, 4.721], [-1.538, 6.218, 4.728], [-3.072, -1.776, 4.722], [-4.616, 0.89, 4.715], [-6.151, 3.555, 4.721], [-6.157, -3.555, 5.341], [-1.542, 4.439, 5.351], [-4.612, -0.886, 5.337], [-6.15, 1.78, 5.346], [-1.537, -0.889, 5.359], [-3.078, 1.772, 5.343], [-4.612, 4.443, 5.349], [-4.61, -0.882, 7.217], [-6.161, -3.557, 7.225], [-3.08, 1.767, 7.228], [-6.14, 1.782, 7.24], [-4.616, 4.451, 7.246], [-1.547, 4.434, 7.249], [-1.535, -0.884, 7.266], [-6.146, -0.006, 7.839], [-4.637, -2.65, 7.842], [-7.674, 2.671, 7.872], [-1.55, 2.641, 7.867], [-4.592, 2.671, 7.867], [-3.08, 5.334, 7.883], [-3.087, 0.005, 7.888], [-4.668, -2.635, 9.702], [-6.15, -0.018, 9.716], [-1.562, 2.624, 9.749], [-4.564, 2.69, 9.769], [-7.639, 2.664, 9.784], [-3.086, 0.002, 9.793], [-3.09, 5.334, 9.85], [-1.525, 4.397, 10.312], [-6.08, 1.745, 10.316], [-4.702, 4.47, 10.331], [-1.518, -0.853, 10.371], [-6.17, -3.542, 10.455], [-4.625, -0.893, 10.468], [-3.056, 1.756, 10.56], [-5.232, 1.404, 12.41], [-0.948, 4.042, 12.464], [-4.023, -3.164, 12.438], [-1.313, -0.234, 12.56], [-6.369, -3.442, 12.903], [-4.793, -0.926, 12.907], [-3.033, 1.384, 13.063], [-7.224, 0.878, 13.403], [-3.883, 5.63, 13.747], [-5.71, 3.132, 13.925], [-1.766, 3.791, 14.559], [-1.205, -0.101, 14.826], [-3.445, -0.586, 14.898], [-3.877, 3.407, 15.164], [-6.504, -3.274, 15.356], [-7.249, 0.792, 15.621], [-4.3, -2.71, 15.611], [-4.905, 1.101, 15.498], [-3.134, 5.488, 16.369], [-2.39, 1.835, 16.431], [-6.251, -1.1, 16.756], [-6.982, 2.904, 16.712], [-3.467, -0.592, 17.263], [-4.431, 3.35, 17.436], [-1.3, -0.107, 17.912], [-2.116, 3.792, 17.905], [-4.403, -2.761, 17.896], [-5.159, 1.062, 17.822], [-6.596, -3.253, 18.482], [-7.441, 0.749, 18.387], [-3.896, 5.549, 19.004], [-3.132, 1.532, 19.001], [-5.422, -0.896, 19.36], [-6.26, 2.958, 19.425], [-1.152, -0.082, 20.242], [-1.896, 3.829, 20.214], [-3.381, -0.576, 20.288], [-4.18, 3.435, 20.16], [-6.271, -3.209, 20.741], [-6.912, 0.838, 20.627], [-4.106, -2.766, 21.083], [-4.774, 1.228, 21.165]]}, "structure_relaxed_in_r2scan": {"lattice_angstrom": [[-1.538, 7.993, 0.0], [-6.153, -5.329, 0.0], [-1.286, -1.314, 38.738]], "species": ["Ru", "Ru", "Ru", "Ru", "Ru", "Ru", "P", "P", "P", "P", "Ru", "Ru", "Ru", "Ru", "Ru", "Ru", "Si", "Si", "Si", "Si", "Si", "Si", "Si", "C", "C", "C", "C", "C", "C", "C", "Si", "Si", "Si", "Si", "Si", "Si", "Si", "C", "C", "C", "C", "C", "C", "C", "Si", "Si", "Si", "Si", "Si", "Si", "Si", "C", "C", "C", "C", "C", "C", "C", "Si", "Si", "Si", "Si", "Si", "Si", "Si", "C", "C", "C", "C", "C", "C", "C", "Si", "Si", "Si", "Si", "Si", "Si", "Si", "C", "C", "C", "C", "C", "C", "C", "Si", "Si", "Si", "Si", "Si", "Si", "Si", "C", "C", "C", "C", "C", "C", "C", "Si", "Si", "Si", "Si", "Si", "Si", "Si", "C", "C", "C", "C", "C", "C", "C", "Si", "Si", "Si", "Si", "Si", "Si", "Si", "C", "C", "C", "C", "C", "C", "C", "Si", "Si", "Si", "Si", "Si", "Si", "Si", "C", "C", "C", "C", "C", "C", "C", "Si", "Si", "Si", "Si", "Si", "Si", "Si", "P", "P", "P", "P", "Ru", "Ru", "Ru", "Ru", "Ru", "Ru", "Ru", "Ru", "P", "P", "P", "P", "Ru", "Ru", "Ru", "Ru", "Ru", "Ru", "Ru", "Ru", "P", "P", "P", "P", "Ru", "Ru", "Ru", "Ru", "Ru", "Ru", "Ru", "Ru", "P", "P", "P", "P", "Ru", "Ru"], "cartesian_positions_angstrom": [[-7.355, 1.865, -16.353], [-6.526, -2.13, -16.222], [-4.936, 0.323, -16.388], [-5.62, 4.318, -16.4], [-1.864, 0.766, -15.828], [-2.661, 4.771, -15.894], [-2.996, -1.751, -15.151], [-3.721, 2.26, -15.067], [-6.772, -0.052, -15.112], [-5.926, -4.164, -15.074], [-5.95, 1.833, -13.882], [-5.021, -2.419, -13.839], [-1.716, 2.588, -13.76], [-2.714, 6.775, -13.811], [-3.505, 0.176, -13.811], [-4.202, 4.19, -13.766], [-6.016, 3.677, -12.385], [-1.653, 0.708, -12.397], [-3.121, -1.771, -12.367], [-6.364, -1.562, -12.163], [-4.976, 0.609, -12.169], [-1.288, 6.053, -12.159], [-2.755, 3.798, -12.129], [-6.144, 3.571, -10.457], [-1.551, 0.855, -10.472], [-3.086, -1.768, -10.448], [-4.649, 0.887, -10.354], [-6.179, -1.785, -10.311], [-3.038, 3.584, -10.32], [-1.509, 6.23, -10.306], [-6.167, -3.573, -9.808], [-3.069, 1.766, -9.805], [-4.617, 4.458, -9.789], [-1.541, -0.891, -9.788], [-4.622, -0.901, -9.739], [-6.151, 1.814, -9.732], [-1.515, 4.459, -9.653], [-6.158, -3.568, -7.898], [-3.074, 1.771, -7.898], [-4.619, 4.448, -7.891], [-1.547, -0.891, -7.887], [-4.612, -0.894, -7.861], [-6.146, 1.796, -7.854], [-1.533, 4.446, -7.806], [-4.622, -2.673, -7.244], [-3.074, 0.0, -7.241], [-4.604, 2.674, -7.243], [-0.007, -0.0, -7.241], [-1.537, 2.651, -7.239], [-3.086, 5.335, -7.231], [-6.143, 0.013, -7.22], [-4.619, -2.669, -5.348], [-6.149, 0.005, -5.336], [-3.077, 0.001, -5.347], [-4.608, 2.669, -5.348], [-0.004, -0.003, -5.347], [-1.537, 2.658, -5.346], [-3.081, 5.333, -5.342], [-6.155, -3.557, -4.717], [-1.539, 4.44, -4.72], [-4.615, -0.889, -4.718], [-6.151, 1.781, -4.718], [-1.541, -0.886, -4.716], [-3.076, 1.776, -4.717], [-4.616, 4.443, -4.717], [-6.153, -3.553, -2.831], [-1.538, 4.441, -2.831], [-4.615, -0.888, -2.831], [-6.153, 1.776, -2.831], [-1.538, -0.888, -2.831], [-3.077, 1.776, -2.831], [-4.615, 4.441, -2.831], [-1.538, 0.888, -2.204], [-3.077, 3.553, -2.204], [-6.153, -1.776, -2.204], [-1.538, 6.217, -2.204], [-3.077, -1.776, -2.204], [-4.615, 0.888, -2.204], [-6.153, 3.553, -2.204], [-1.538, 0.888, -0.317], [-3.077, 3.553, -0.317], [-6.153, -1.776, -0.317], [-1.538, 6.217, -0.317], [-3.077, -1.776, -0.317], [-4.615, 0.888, -0.317], [-6.153, 3.553, -0.317], [-4.615, -2.664, 0.314], [-6.153, 0.0, 0.314], [-3.077, 0.0, 0.314], [-4.615, 2.664, 0.314], [0.0, 0.0, 0.314], [-1.538, 2.664, 0.314], [-3.077, 5.329, 0.314], [-4.615, -2.664, 2.206], [-6.153, 0.0, 2.206], [-3.077, 0.0, 2.206], [-4.615, 2.664, 2.206], [0.0, 0.0, 2.206], [-1.538, 2.664, 2.206], [-3.077, 5.329, 2.206], [-1.538, 0.888, 2.831], [-3.077, 3.553, 2.831], [-6.153, -1.776, 2.831], [-1.538, 6.217, 2.831], [-3.077, -1.776, 2.831], [-4.615, 0.888, 2.831], [-6.153, 3.553, 2.831], [-1.541, 0.885, 4.717], [-3.079, 3.551, 4.716], [-6.156, -1.774, 4.719], [-1.535, 6.218, 4.722], [-3.072, -1.775, 4.718], [-4.617, 0.888, 4.71], [-6.152, 3.559, 4.716], [-6.157, -3.554, 5.339], [-1.545, 4.44, 5.347], [-4.611, -0.885, 5.336], [-6.149, 1.783, 5.341], [-1.535, -0.888, 5.353], [-3.08, 1.772, 5.339], [-4.612, 4.444, 5.346], [-4.613, -0.883, 7.212], [-6.162, -3.558, 7.218], [-3.082, 1.764, 7.22], [-6.14, 1.78, 7.227], [-4.617, 4.451, 7.237], [-1.546, 4.438, 7.24], [-1.533, -0.885, 7.255], [-6.145, -0.003, 7.842], [-4.636, -2.652, 7.843], [-7.671, 2.669, 7.866], [-1.552, 2.643, 7.856], [-4.593, 2.673, 7.86], [-3.084, 5.333, 7.88], [-3.086, -0.0, 7.884], [-4.665, -2.643, 9.702], [-6.152, -0.01, 9.718], [-1.561, 2.625, 9.732], [-4.575, 2.685, 9.755], [-7.65, 2.659, 9.777], [-3.086, -0.003, 9.789], [-3.1, 5.331, 9.845], [-1.53, 4.399, 10.286], [-6.083, 1.754, 10.318], [-4.708, 4.461, 10.348], [-1.521, -0.855, 10.36], [-6.171, -3.548, 10.44], [-4.63, -0.897, 10.468], [-3.067, 1.757, 10.537], [-5.287, 1.475, 12.456], [-1.019, 4.022, 12.443], [-4.017, -3.2, 12.481], [-1.353, -0.26, 12.591], [-6.419, -3.419, 12.886], [-4.845, -0.966, 12.883], [-3.039, 1.343, 13.056], [-7.318, 0.844, 13.338], [-3.882, 5.688, 13.802], [-5.811, 3.133, 14.02], [-1.838, 3.764, 14.532], [-1.14, -0.029, 14.908], [-3.458, -0.475, 14.824], [-3.939, 3.496, 15.223], [-6.36, -3.208, 15.332], [-7.087, 0.977, 15.532], [-4.212, -2.61, 15.777], [-4.778, 1.24, 15.786], [-2.884, 5.554, 16.434], [-2.12, 1.986, 16.611], [-6.461, -1.07, 16.696], [-6.892, 2.993, 16.89], [-3.109, -0.457, 17.144], [-4.238, 3.469, 17.464], [-1.13, -0.029, 18.096], [-2.057, 3.902, 18.098], [-4.336, -2.764, 18.005], [-5.126, 1.222, 18.0], [-6.468, -3.177, 18.753], [-7.322, 0.809, 18.652], [-3.942, 5.735, 19.14], [-3.203, 1.558, 19.23], [-4.887, -0.786, 19.195], [-5.979, 3.039, 19.53], [-1.05, -0.024, 20.357], [-1.866, 3.929, 20.336], [-3.225, -0.492, 20.683], [-4.045, 3.479, 20.612], [-6.2, -3.071, 20.994], [-6.964, 0.844, 20.902], [-3.992, -2.726, 21.35], [-4.794, 1.247, 21.427]]}}], "notes_on_the_results": {"notes": ["the search could add or remove atoms at the chemical potentials given, as if from a reservoir, and the interface energy includes what that gained; had the two crystals been their only source, with pure elements left over, the same cells would give 1.60 J/m², or less if those elements reacted in turn"]}, "run_times": ["structure search with the learned potential PET-MAD (191 atoms): 1,313 s on 16 vCPUs (AMD EPYC).", "r²SCAN relaxation in our DFT code (191 atoms): 651 s on 16 vCPUs (Intel Xeon).", "r²SCAN single point in our DFT code (191 atoms): 1,742 s on 16 vCPUs (Intel Xeon)."]}